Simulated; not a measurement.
{"formula": "C12H22BN", "space_group": "P2_1", "property": "relaxed structure and formation energy", "method": {"name": "r²SCAN+rVV10", "program": "dft", "known_error": "On molecular and organic crystals with hydrogen in our tests, none with a Hubbard U, it put 14 formation energies 0.1 eV per atom below their measured enthalpies, and made volumes 5% too small, on average. Its competing phases and elements may have used any of our builds. Put on one zero, their energies agreed within 0.13 meV per atom in nine of ten, but about one magnetic run in fifty ended in another state."}, "notes": ["The hull is built from a list of measured and predicted phases of these elements, in the same method. Most of those were relaxed by a learned potential and then loosely by DFT, which in a few left the potential's cell as it was.", "The formation energy leaves out zero-point energy, which matters with so much hydrogen.", "The cohesive energy is relative to free atoms, and not to free molecules.", "An organic compound can lie far above the hull and still keep, since its bonds change only over high barriers.", "The groups are judged by their atoms' distances, and leave out bonds to metals.", "A label such as C1 counts that element's sites, in the structure's order.", "The formation energy is relative to graphite, H₂ molecules, α-rhombohedral B and N₂ molecules.", "Our list of phases has no other structure of this formula, so none was compared.", "In a crystal of molecules, the gap in r²SCAN+rVV10 was typically 35 to 45% narrower than by G₀W₀ in our tests."], "values": {"formation_energy_eV_per_atom": -0.129, "energy_above_hull_meV_per_atom": 146, "cohesive_energy_eV_per_atom": 4.43, "band_gap_eV": 6.67, "gap_is_direct": false, "least_direct_gap_eV": 6.72, "density_g_per_cm3": 1.21, "volume_Å3_per_atom": 7.28, "magnetic_order": "none", "covalent_groups_of_non_metals_per_formula_unit": {"C12H22BN": 1}, "dimensions_of_bonding": 0, "is_polar": true, "nearest_neighbours_Å": {"C–H": 1.09, "H–B": 1.22, "C–N": 1.5, "C–C": 1.51}, "neighbours": {"C1": "3 C at 1.55 Å and 1 N at 1.55 Å", "C2, C3 and C9": "1 H at 1.09 Å and 3 C at 1.53 to 1.55 Å", "C4, C5, C6, C8, C11 and C12": "2 H at 1.09 to 1.10 Å (107 to 108° apart) and 2 C at 1.51 to 1.53 Å (C–C–C 102 to 105°)", "C7 and C10": "2 H at 1.09 Å (108 to 109° apart), 1 N at 1.50 to 1.51 Å and 1 C at 1.51 to 1.52 Å (N–C–C 104 to 107°)", "H1, H2, H4, H5, H8, H9, H10, H11, H12, H13, H14, H15, H16, H17, H18, H19, H20, H21 and H22": "1 C at 1.09 to 1.10 Å", "H3, H6 and H7": "1 B at 1.22 Å", "B": "3 H at 1.22 Å and 1 N at 1.62 Å", "N": "3 C (1 at 1.50, 1 at 1.51 and 1 at 1.55 Å) and 1 B at 1.62 Å"}, "lowest_mixture_of_other_formulas": [{"formula": "CH4", "space_group": "I-43m", "share_of_atoms": 0.764, "formation_energy_eV_per_atom": -0.258, "structure_is_from": "the Materials Project"}, {"formula": "C", "share_of_atoms": 0.181}, {"formula": "BN", "space_group": "P6_3/mmc", "share_of_atoms": 0.056, "formation_energy_eV_per_atom": -1.409, "structure_is_from": "the Materials Project"}], "energy_above_that_mixture_meV_per_atom": 146}, "structure": {"cell": {"a": 6.156, "b": 12.481, "c": 7.324, "beta": 111.33}, "sites": [["C", "2a", 0.0009, 0, 0.2167], ["C", "2a", 0.05, 0.6055, 0.6954], ["C", "2a", 0.0818, 0.3958, 0.7142], ["C", "2a", 0.1401, 0.8407, 0.4226], ["C", "2a", 0.1809, 0.1672, 0.3676], ["C", "2a", 0.2177, 0.336, 0.9031], ["C", "2a", 0.2344, 0.6188, 0.0435], ["C", "2a", 0.2601, 0.6556, 0.8546], ["C", "2a", 0.2693, 0.9916, 0.2811], ["C", "2a", 0.33, 0.426, 0.044], ["C", "2a", 0.3309, 0.8757, 0.3471], ["C", "2a", 0.359, 0.0771, 0.4415], ["H", "2a", 0.0871, 0.5866, 0.5637], ["H", "2a", 0.1075, 0.6673, 0.0782], ["H", "2a", 0.0942, 0.8954, 0.8885], ["H", "2a", 0.0996, 0.2915, 0.9557], ["H", "2a", 0.121, 0.7536, 0.4237], ["H", "2a", 0.1437, 0.4849, 0.316], ["H", "2a", 0.1467, 0.0538, 0.8688], ["H", "2a", 0.1793, 0.8689, 0.5727], ["H", "2a", 0.1994, 0.4153, 0.6375], ["H", "2a", 0.1934, 0.2288, 0.4767], ["H", "2a", 0.2018, 0.207, 0.2415], ["H", "2a", 0.2607, 0.7429, 0.845], ["H", "2a", 0.3229, 0.0127, 0.1594], ["H", "2a", 0.3242, 0.8267, 0.2212], ["H", "2a", 0.3449, 0.2799, 0.8858], ["H", "2a", 0.3959, 0.6182, 0.1711], ["H", "2a", 0.3523, 0.0458, 0.5793], ["H", "2a", 0.3934, 0.4039, 0.1984], ["H", "2a", 0.4234, 0.6263, 0.8459], ["H", "2a", 0.473, 0.4619, 0.0104], ["H", "2a", 0.506, 0.8679, 0.4581], ["H", "2a", 0.4611, 0.6008, 0.5313], ["B", "2a", 0.0033, 0.983, 0.8485], ["N", "2a", 0.1375, 0.5073, 1.007]], "relaxed_in": "r²SCAN+rVV10", "before_relaxation": {"source": "a measured one from the Crystallography Open Database", "space_group": "P2_1", "cell": {"a": 6.269, "b": 12.772, "c": 7.504, "beta": 111.52}, "sites": [["C", "2a", 0.0066, 0, 0.221], ["C", "2a", 0.043, 0.604, 0.6962], ["C", "2a", 0.0758, 0.3989, 0.712], ["C", "2a", 0.1403, 0.8461, 0.4242], ["C", "2a", 0.1826, 0.1632, 0.3658], ["C", "2a", 0.2093, 0.3405, 0.8969], ["C", "2a", 0.2206, 0.616, 0.0355], ["C", "2a", 0.2478, 0.652, 0.853], ["C", "2a", 0.2706, 0.9911, 0.2869], ["C", "2a", 0.3169, 0.4273, 0.0361], ["C", "2a", 0.3278, 0.8783, 0.3543], ["C", "2a", 0.3571, 0.0752, 0.4414], ["H", "2a", 0.071, 0.5861, 0.583], ["H", "2a", 0.085, 0.6611, 0.066], ["H", "2a", 0.096, 0.9071, 0.902], ["H", "2a", 0.106, 0.3001, 0.937], ["H", "2a", 0.121, 0.7651, 0.421], ["H", "2a", 0.13, 0.4861, 0.284], ["H", "2a", 0.156, 0.0501, 0.882], ["H", "2a", 0.176, 0.8691, 0.556], ["H", "2a", 0.179, 0.4201, 0.65], ["H", "2a", 0.198, 0.2131, 0.47], ["H", "2a", 0.201, 0.1961, 0.258], ["H", "2a", 0.238, 0.7261, 0.845], ["H", "2a", 0.314, 0.0081, 0.185], ["H", "2a", 0.323, 0.8361, 0.247], ["H", "2a", 0.324, 0.2871, 0.875], ["H", "2a", 0.353, 0.6191, 0.14], ["H", "2a", 0.354, 0.0469, 0.566], ["H", "2a", 0.38, 0.4021, 0.186], ["H", "2a", 0.397, 0.6251, 0.846], ["H", "2a", 0.444, 0.4611, 0.01], ["H", "2a", 0.49, 0.8741, 0.457], ["H", "2a", 0.498, 0.5911, 0.543], ["B", "2a", 0.0133, 0.9813, 0.859], ["N", "2a", 0.1266, 0.5068, 0.9985]]}}, "measured": ["Measured at 193 K: a = 6.269 Å, b = 12.772 Å, c = 7.504 Å and β = 111.52° (Denmark et al., Journal of the American Chemical Society, 2006; COD 4101573). The relaxed volume is 6.2% smaller. In the measured cell, the relaxed fractional coordinates put every atom but H within 0.10 Å of its measured place, and every H within 0.29 Å. A measured place of H is often rough, above all where it was found with X-rays, which hardly see H and put it too near the atom that it is bonded to."], "notes_on_the_results": {"notes": ["DFT reaches this structure both by itself and after a learned potential has taken the relaxation's first steps. No distortion of lower symmetry was looked for, except any that an order of spins or orbitals brings, so the crystal may be unstable against one.", "Its volume ends 6% smaller than in the measured structure from which it began. The calculation leaves out thermal and zero-point expansion.", "The strongest bonds, judged by their lengths, form separate C₁₂H₂₂BN groups, and the shortest contact between those is H–H at 1.96 Å. Between atoms other than H it is C–C at 3.63 Å.", "No moments survive from a start with parallel spins.", "The band gap is indirect, from the zone-boundary point k = (0, 0, 0.5) to a point near k = (0.26, 0, −0.33). The least direct gap lies at a point near k = (0.22, 0, −0.39). Here k is in the reciprocal axes of the conventional cell."]}, "run_times": {"relaxation_and_ground_state": ["The learned potential PET-MAD, first guess at the structure, which DFT may not use (72 atoms): 47 s on 4 vCPUs (AMD EPYC).", "r²SCAN+rVV10 single point, 2 runs (72 atoms, 18 k-points, spin-polarised): 19 to 23 s each on 16 vCPUs.", "r²SCAN+rVV10 relaxation, 3 runs (72 atoms): from 19 s (12 k-points, 8 steps) to 36 s (18 k-points, 9 steps) on 16 vCPUs (AMD EPYC), summing to 76 s.", "r²SCAN+rVV10 single point with band energies, 3 runs (72 atoms, 18 k-points): from 15 s (bands at 11 k-points) to 39 s (bands at 74 k-points) on 16 vCPUs (AMD EPYC), summing to 83 s.", "Together these used 57 vCPU-minutes."]}}